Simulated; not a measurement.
{"formula": "TiAuGa", "space_group": "P6_3/mmc", "property": "magnetic moments under pressure", "method": {"name": "r²SCAN, from cells of slightly less and more volume with the shape and atoms relaxed, at 0 K", "program": "dft", "known_error": "In our tests of r²SCAN on three strongly magnetic metals, the net moment's fall with pressure was within 12% of the measured one in two of them, but three times too small in YFe₂, and in 29 crystals whose d ln m/d ln V was 1 or more, another meta-GGA found no magnetic order in half, and typically differed by a factor of two in the rest."}, "notes": ["The values leave out spin–orbit coupling.", "The remaining notes are on the crystal's structure and ground state.", "r²SCAN can give a metal moments that are too large, or that the real one lacks, and can choose the wrong order."], "caution": "The crystal's structure or ground state is in some doubt; see the notes after the results.", "values": {"log_moment_slope_with_log_volume": 2.77, "hydrostatic_bulk_modulus_GPa": 128}, "structure": {"cell": {"a": 4.385, "c": 5.915}, "sites": [["Ti", "2a", 0, 0, 0], ["Au", "2c", "1/3", "2/3", 0.25], ["Ga", "2d", "1/3", "2/3", 0.75]], "relaxed_in": "r²SCAN", "starting_structure": "a calculated one, made by putting other elements into a structure from the Materials Project or the Crystallography Open Database and relaxing it with the learned potential PET-OMat"}, "ground_state": {"method": "r²SCAN", "program": "dft", "energy_above_hull_meV_per_atom": 9, "magnetic_order": "antiferromagnetic"}, "notes_on_the_results": {"notes": ["With 2% less and more volume (steps of 0.02 in ln V), and the shape and atoms relaxed, in the same magnetic order, the pressure changes by +2.71 and −2.41 GPa, which is a bulk modulus of 128 GPa. Each 1% of volume changes a by 0.26% and c by 0.49%.", "The integral of the spin density's size, which is 0.40 μB per atom, changes by −5.16% when squeezed and by +5.93% when stretched, so d ln m/d ln V is 2.77.", "The remaining notes are on the crystal's structure and ground state.", "The crystal lies 9 meV per atom above another structure of this formula, one from our own calculations in space group P6_3mc.", "A non-collinear magnetic order, of which none was calculated, is likely to be lower.", "In its magnetic order, a distortion strains the crystal by up to 0.3%, which is averaged out in the structure that is given."]}, "run_times": {"this_property": ["r²SCAN relaxation in a fixed cell, 8 runs (12 atoms, 450 k-points, spin-polarised): from 15 s (2 steps) to 41 s (3 steps) on 16 vCPUs (AMD EPYC), summing to 3.7 min."]}}